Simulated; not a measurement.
{"formula": "FePd2Te6", "space_group": "C2/m", "property": "electric field gradients and quadrupole couplings", "method": {"name": "r²SCAN+rVV10", "program": "our DFT code", "known_error": "In our tests on 74 crystals, none a known magnet or with a U, 83 quadrupole couplings lay typically 10% from the measured ones, but small ones can be far off, and in four salts with nearly degenerate d orbitals Fe's Mössbauer splittings were mostly 1.6 to 3 times too large."}, "notes": ["The gradients are for atoms at rest. Vzz is the tensor's principal value of largest size. A coupling is the size of eQVzz/h, for the isotope's tabulated quadrupole moment Q (Stone, IAEA, INDC(NDS)-0833, 2021). A site's number counts its element's sites in the structure's order.", "Spin–orbit coupling is left out, which can move the gradients at and beside Te. In our tests it moved some heavy elements' by next to nothing, and Bi's in Bi₂Se₃ by over half.", "The gradient at Pd is what is left of large parts that cancel. In our repeats of gradients over 0.3 × 10²¹ V/m² that passed our other checks, our DFT code's and VASP's sizes differed by over a quarter at 3 of 36 sites of Pd and 12 of 55 of Pt.", "The gradients are those of the magnetic state, whose order, uneven filling of the orbitals or slight distortion can give a site a gradient or an asymmetry that the structure's symmetry forbids. Where it makes a site's atoms differ, the largest is given. An NQR line leaves out the hyperfine field of that order, which would split it.", "The remaining notes are on the crystal's structure and ground state.", "r²SCAN+rVV10 can give a metal moments that are too large, or that the real one lacks, and can choose the wrong order."], "caution": "Some of these results are doubtful; see the notes after them.", "values": {"sites": {"Fe": {"Vzz_1e21_V_per_m2": -7.04, "asymmetry": 0.25}, "Pd": {"Vzz_1e21_V_per_m2": 1.54, "asymmetry": 0.77, "Vzz_axis": "at 60° to its shortest bond (to Te)", "isotope": "105Pd", "quadrupole_coupling_size_MHz": 24.6, "highest_NQR_line_MHz": 6.76}, "Te1": {"Vzz_1e21_V_per_m2": 8.94, "asymmetry": 0.09}, "Te2": {"Vzz_1e21_V_per_m2": -14.8, "asymmetry": 0.87}, "Te3": {"Vzz_1e21_V_per_m2": 15.1, "asymmetry": 0.68}}}, "structure": {"cell": {"a": 12.72, "b": 4.001, "c": 8.708, "beta": 94.35}, "sites": [["Fe", "2a", 0, 0, 0], ["Pd", "4i", 0.3343, 0, 0.668], ["Te", "4i", 0.1353, 0, 0.5324], ["Te", "4i", 0.195, 0, 0.1304], ["Te", "4i", 0.4673, 0, 0.1942]], "relaxed_in": "r²SCAN+rVV10", "starting_structure": "a calculated one from the Alexandria database"}, "ground_state": {"method": "r²SCAN+rVV10", "program": "our DFT code", "energy_above_hull_meV_per_atom": 30, "magnetic_order": "antiferromagnetic"}, "notes_on_the_results": {"notes": ["By Löwdin's projections, Pd's d orbitals hold 9.18 electrons, and dxy + dx²−y² − (dxz + dyz)/2 − dz² is −0.02, with z along the axis of Vzz. These counts move charge from anions to cations, so they compare only between sites with like neighbours, and to about 0.03 electron. A positive imbalance makes Vzz more positive, but uneven p orbitals, which aren't counted, often outweigh it.", "At Fe, Te1, Te2 and Te3, a coarser mesh of k-points may change the gradient by up to a quarter, or by 0.04 × 10²¹ V/m² where it is small.", "Where the asymmetry is near 1, Vzz's sign and axis say little."]}, "run_times": {"this_property": ["Our DFT code, r²SCAN+rVV10 single point with electric field gradients, 2 runs (18 atoms, spin-polarised): 4.5 min (240 k-points) and 21 min (480 k-points) on 16 vCPUs.", "Our DFT code, r²SCAN+rVV10 single point (18 atoms, 240 k-points, spin-polarised): 6.0 min on 16 vCPUs (AMD EPYC).", "Together these used 8.3 vCPU-hours."]}}